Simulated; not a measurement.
{"material": "amorphous Hf₀.₇Al₀.₃O₁.₈₅ on Si", "family": "amorphous insulators on silicon, germanium and other cubic channels", "design": {"channel": "Si", "host": "Hf", "guest": "Al", "share": 0.3, "nitrogen": 0}, "what": "one cell of amorphous Hf₀.₇Al₀.₃O₁.₈₅", "formula": "Al12Hf28O74", "method": "Quenched from the melt with the learned potential PET-MAD, which also gave the vibrations, and relaxed with its cell in r²SCAN (our DFT code). The gap with vibrations is from one snapshot, so its difference from the gap at rest is noisy. A gap is at Γ. It passes over one filled level for every 20 anions, and up to as many empty ones that are spread over fewer than ten atoms. The optical permittivity is from r²SCAN in VASP.", "check_against_measurements": {"summary": "This method failed its check, against internal photoemission from one group on 12 channels and photoemission from seven groups on silicon. Between channels, a change in the insulator's conduction edge over the channel's valence edge was 0.68 eV off (root mean square), where 0.5 was allowed and predicting no change gives 0.70. A change of insulator was 0.69 eV off for electrons, against 0.64, and 0.87 for holes, against 0.92. Without silica, both were about twice as far off as predicting no change. Against internal photoemission, the conduction edges of insulators other than silica lay 0.5 eV too low on silicon, on average, and 0.5 eV too high on germanium. Barriers for holes were 0.7 eV too high on average, and Al₂O₃'s and HfO₂'s on silicon 0.9 to 2.3 eV too high. Nine of the alloy channels weren't compared, SiGe among them. The channel's gap, which the barrier for electrons subtracts, is unchecked, as are the density, the permittivity and the bonds.", "properties": {}}, "caveats": ["By our own rule, a cell is partly crystallised if its cations' strongest Bragg peak is over half a perfect crystal's. Glassy ones have 0.15 to 0.4 of it, and some lie between.", "The hybrid's gaps of these glasses can miss those of real films by about 2 eV either way. Silica's is 9.9 eV against a measured 8.9 (Afanas'ev and Stesmans, 2000)."], "quench_ps": 13.8, "partly_crystallised": false, "density_g_cm3": 7.673, "optical_permittivity_zz": 3.814, "gap_ev": {"r2scan": 4.556, "hse06": 5.672, "dielectric_dependent_pbe0": 6.554, "dielectric_dependent_pbe0_with_vibrations": 6.435}, "cations": {"Al": {"anions_around": 4.667, "median_bond_angstrom": 1.807}, "Hf": {"anions_around": 6.393, "median_bond_angstrom": 2.109}}, "largest_force_left_ev_angstrom": 0.047, "structure_from_learned_potential": {"lattice_angstrom": [[11.221, 0.0, 0.0], [0.0, 11.221, 0.0], [0.0, 0.0, 11.221]], "sites_fractional": [["O", 0.1035, 0.2185, 0.3939], ["O", 0.6016, 0.4206, 0.908], ["O", 0.3983, 0.9972, 0.0563], ["Hf", 0.8738, 0.9759, 0.2714], ["O", 0.0746, 0.126, 0.1712], ["Hf", 0.1828, 0.3123, 0.9033], ["Hf", 0.9641, 0.9458, 0.5505], ["O", 0.0967, 0.5444, 0.448], ["Hf", 0.9618, 0.6579, 0.3884], ["O", 0.2791, 0.4465, 0.9907], ["O", 0.8044, 0.6685, 0.0831], ["O", 0.9249, 0.7903, 0.9009], ["O", 0.7984, 0.6069, 0.3079], ["O", 0.7912, 0.4937, 0.7753], ["O", 0.5332, 0.8195, 0.068], ["Hf", 0.1992, 0.7666, 0.6079], ["Al", 0.39, 0.1628, 0.7323], ["Hf", 0.7711, 0.8335, 0.8165], ["O", 0.9119, 0.7959, 0.2733], ["Hf", 0.3012, 0.3198, 0.1533], ["O", 0.6797, 0.3164, 0.157], ["Al", 0.1418, 0.0795, 0.3171], ["Al", 0.9073, 0.1587, 0.8722], ["Hf", 0.5658, 0.2733, 0.5609], ["O", 0.0252, 0.9878, 0.3772], ["O", 0.9799, 0.4781, 0.6827], ["O", 0.1579, 0.725, 0.7881], ["O", 0.8973, 0.3325, 0.5118], ["Hf", 0.9431, 0.4679, 0.8684], ["O", 0.2669, 0.7088, 0.4448], ["O", 0.503, 0.9437, 0.4329], ["O", 0.5994, 0.5748, 0.1262], ["Al", 0.0229, 0.2329, 0.5287], ["O", 0.711, 0.9274, 0.1854], ["O", 0.3964, 0.8414, 0.2593], ["O", 0.8413, 0.4187, 0.0167], ["Hf", 0.6046, 0.5137, 0.7658], ["O", 0.8599, 0.1807, 0.0246], ["Al", 0.8252, 0.2837, 0.3769], ["O", 0.2943, 0.19, 0.2692], ["O", 0.0019, 0.2908, 0.86], ["Al", 0.5021, 0.5191, 0.2372], ["O", 0.956, 0.9386, 0.1082], ["O", 0.4611, 0.3714, 0.1917], ["O", 0.3871, 0.6008, 0.2995], ["Hf", 0.6747, 0.5984, 0.451], ["Hf", 0.6967, 0.2919, 0.9791], ["Al", 0.8396, 0.4601, 0.6107], ["Al", 0.5715, 0.272, 0.2797], ["O", 0.6231, 0.4678, 0.3274], ["O", 0.1119, 0.9153, 0.6722], ["O", 0.2962, 0.4399, 0.4827], ["Hf", 0.4768, 0.7981, 0.7734], ["O", 0.8268, 0.8858, 0.6582], ["Hf", 0.7588, 0.4911, 0.1748], ["Hf", 0.4457, 0.7582, 0.4227], ["O", 0.2668, 0.0523, 0.4265], ["O", 0.6057, 0.9174, 0.7174], ["O", 0.2679, 0.5904, 0.6508], ["O", 0.5341, 0.1132, 0.2264], ["O", 0.2773, 0.6518, 0.0549], ["O", 0.4261, 0.0326, 0.8184], ["O", 0.0978, 0.3507, 0.0771], ["O", 0.5879, 0.1507, 0.975], ["Hf", 0.9538, 0.256, 0.1506], ["Al", 0.2504, 0.5574, 0.3736], ["O", 0.0531, 0.6371, 0.2169], ["O", 0.7652, 0.2026, 0.8204], ["O", 0.1725, 0.0198, 0.9478], ["O", 0.4424, 0.6129, 0.7969], ["O", 0.634, 0.7622, 0.5309], ["Hf", 0.9637, 0.7539, 0.095], ["O", 0.6773, 0.2543, 0.4059], ["Al", 0.3928, 0.5169, 0.5832], ["O", 0.1677, 0.462, 0.8036], ["Hf", 0.657, 0.9365, 0.5364], ["O", 0.8844, 0.3845, 0.265], ["O", 0.1327, 0.8268, 0.0357], ["Hf", 0.6247, 0.0876, 0.7931], ["O", 0.0281, 0.5833, 0.9787], ["O", 0.6474, 0.702, 0.7991], ["O", 0.6452, 0.1121, 0.6042], ["O", 0.9673, 0.1107, 0.5972], ["O", 0.4946, 0.601, 0.5098], ["Hf", 0.3273, 0.827, 0.0888], ["O", 0.9528, 0.017, 0.8411], ["O", 0.3547, 0.7993, 0.9012], ["Hf", 0.3912, 0.0185, 0.3005], ["O", 0.0352, 0.7715, 0.5101], ["Hf", 0.2855, 0.2438, 0.454], ["O", 0.6905, 0.9541, 0.9225], ["O", 0.2589, 0.1903, 0.8033], ["O", 0.8043, 0.9532, 0.4388], ["O", 0.4638, 0.2777, 0.407], ["O", 0.8453, 0.5931, 0.5214], ["Hf", 0.148, 0.5347, 0.1058], ["Hf", 0.2779, 0.6118, 0.8688], ["Hf", 0.1388, 0.4677, 0.6118], ["Al", 0.1089, 0.9876, 0.0939], ["O", 0.1531, 0.2942, 0.5957], ["Al", 0.321, 0.0766, 0.9372], ["O", 0.3007, 0.2135, 0.0147], ["O", 0.3905, 0.1848, 0.5831], ["O", 0.4765, 0.4181, 0.6633], ["O", 0.3785, 0.8102, 0.6259], ["O", 0.6802, 0.4416, 0.5854], ["O", 0.8681, 0.1602, 0.2866], ["Hf", 0.5836, 0.0029, 0.0768], ["Hf", 0.0753, 0.8901, 0.8514], ["O", 0.5288, 0.2307, 0.7534], ["O", 0.2213, 0.9641, 0.2056], ["Hf", 0.6611, 0.747, 0.1645], ["O", 0.2176, 0.4521, 0.2517], ["O", 0.5923, 0.7127, 0.3213]]}, "structure_after_r2scan": {"lattice_angstrom": [[11.247, -0.024, 0.032], [-0.024, 11.278, -0.157], [0.032, -0.157, 11.101]], "sites_fractional": [["O", 0.1045, 0.218, 0.3969], ["O", 0.6026, 0.4183, 0.9071], ["O", 0.3983, 0.0001, 0.0622], ["Hf", 0.8695, 0.9736, 0.2733], ["O", 0.0782, 0.1271, 0.1711], ["Hf", 0.1837, 0.3122, 0.8981], ["Hf", 0.9663, 0.9495, 0.5531], ["O", 0.0978, 0.5486, 0.4509], ["Hf", 0.9628, 0.6593, 0.3902], ["O", 0.2797, 0.4476, 0.9883], ["O", 0.8007, 0.6701, 0.0827], ["O", 0.9233, 0.7881, 0.9], ["O", 0.8015, 0.6045, 0.3091], ["O", 0.7922, 0.4902, 0.7773], ["O", 0.5318, 0.8202, 0.0511], ["Hf", 0.201, 0.768, 0.6101], ["Al", 0.3902, 0.1575, 0.7323], ["Hf", 0.7735, 0.8343, 0.8151], ["O", 0.9116, 0.796, 0.2765], ["Hf", 0.2999, 0.318, 0.1549], ["O", 0.6795, 0.3154, 0.1556], ["Al", 0.1417, 0.0787, 0.3189], ["Al", 0.9099, 0.158, 0.8645], ["Hf", 0.566, 0.2735, 0.5631], ["O", 0.0239, 0.9899, 0.3783], ["O", 0.9806, 0.4835, 0.6818], ["O", 0.1511, 0.7222, 0.7851], ["O", 0.8973, 0.3313, 0.5144], ["Hf", 0.9458, 0.468, 0.8676], ["O", 0.2687, 0.7083, 0.4459], ["O", 0.5017, 0.9411, 0.4321], ["O", 0.5985, 0.5693, 0.1207], ["Al", 0.0232, 0.2343, 0.5334], ["O", 0.7067, 0.9229, 0.1854], ["O", 0.397, 0.8396, 0.2543], ["O", 0.8411, 0.4191, 0.0149], ["Hf", 0.6059, 0.5151, 0.7694], ["O", 0.8643, 0.1826, 0.0199], ["Al", 0.8254, 0.2833, 0.3768], ["O", 0.2978, 0.1912, 0.2703], ["O", 0.0032, 0.2904, 0.8535], ["Al", 0.5025, 0.5181, 0.2347], ["O", 0.9541, 0.9375, 0.1098], ["O", 0.4598, 0.3695, 0.1917], ["O", 0.3859, 0.598, 0.2976], ["Hf", 0.676, 0.5978, 0.4513], ["Hf", 0.6986, 0.2923, 0.9762], ["Al", 0.8397, 0.4627, 0.6122], ["Al", 0.5718, 0.2758, 0.2806], ["O", 0.6226, 0.467, 0.3241], ["O", 0.1162, 0.9176, 0.6742], ["O", 0.2959, 0.4416, 0.4828], ["Hf", 0.4778, 0.7994, 0.7806], ["O", 0.8283, 0.8885, 0.6581], ["Hf", 0.7584, 0.4902, 0.1746], ["Hf", 0.4468, 0.7559, 0.418], ["O", 0.2675, 0.0537, 0.4257], ["O", 0.6051, 0.9158, 0.7155], ["O", 0.273, 0.5909, 0.6557], ["O", 0.5363, 0.1139, 0.2297], ["O", 0.2755, 0.6537, 0.0567], ["O", 0.4265, 0.0311, 0.8209], ["O", 0.098, 0.35, 0.0731], ["O", 0.5909, 0.1502, 0.976], ["Hf", 0.9563, 0.254, 0.1501], ["Al", 0.2502, 0.5567, 0.3746], ["O", 0.0541, 0.6382, 0.2192], ["O", 0.767, 0.2002, 0.8163], ["O", 0.1747, 0.0151, 0.9504], ["O", 0.4448, 0.6157, 0.8045], ["O", 0.6378, 0.7629, 0.5228], ["Hf", 0.9619, 0.7508, 0.0965], ["O", 0.6775, 0.2565, 0.4062], ["Al", 0.3961, 0.5171, 0.5836], ["O", 0.1627, 0.465, 0.8053], ["Hf", 0.6549, 0.9365, 0.5349], ["O", 0.8833, 0.3824, 0.2651], ["O", 0.1287, 0.8252, 0.0361], ["Hf", 0.6253, 0.087, 0.7913], ["O", 0.0265, 0.5849, 0.9835], ["O", 0.6502, 0.7026, 0.7979], ["O", 0.6447, 0.1111, 0.6026], ["O", 0.9713, 0.1145, 0.6066], ["O", 0.4952, 0.6025, 0.5098], ["Hf", 0.3188, 0.8293, 0.0865], ["O", 0.9533, 0.0137, 0.8426], ["O", 0.343, 0.8018, 0.8987], ["Hf", 0.3921, 0.0176, 0.2993], ["O", 0.0359, 0.7761, 0.5107], ["Hf", 0.287, 0.2454, 0.4574], ["O", 0.6916, 0.956, 0.921], ["O", 0.2564, 0.1854, 0.7988], ["O", 0.8046, 0.9576, 0.4423], ["O", 0.4643, 0.2844, 0.4104], ["O", 0.8457, 0.5939, 0.5244], ["Hf", 0.149, 0.5339, 0.1063], ["Hf", 0.2763, 0.6134, 0.8676], ["Hf", 0.1404, 0.4715, 0.6131], ["Al", 0.1057, 0.9862, 0.0954], ["O", 0.1543, 0.2987, 0.599], ["Al", 0.321, 0.0744, 0.9407], ["O", 0.2996, 0.2148, 0.0113], ["O", 0.3924, 0.1836, 0.5826], ["O", 0.4766, 0.4191, 0.6646], ["O", 0.3795, 0.8099, 0.6337], ["O", 0.6802, 0.4445, 0.5858], ["O", 0.8691, 0.1585, 0.2853], ["Hf", 0.5842, 0.0036, 0.0757], ["Hf", 0.0745, 0.8874, 0.8521], ["O", 0.5275, 0.2284, 0.7555], ["O", 0.2187, 0.9624, 0.2064], ["Hf", 0.651, 0.7445, 0.1537], ["O", 0.2136, 0.4513, 0.2521], ["O", 0.5899, 0.7054, 0.3142]]}, "run_times": ["r²SCAN and HSE06 on the channel's crystal in our DFT code (8 atoms): 26 s on 16 vCPUs (Intel Xeon).", "melt, quench and vibrations of the glass with PET-MAD, 6 runs (114 atoms): 2,317 to 2,909 s each on 4 vCPUs (AMD EPYC).", "r²SCAN relaxation of the glass in our DFT code, 6 runs (114 atoms): 196 to 564 s each on 16 vCPUs (AMD EPYC, Intel Xeon).", "levels of the glass in our DFT code, once with HSE06 and twice with dielectric-dependent PBE0, 6 runs (114 atoms): 466 to 752 s each on 16 vCPUs (AMD EPYC).", "melt and quench of the insulator on the channel with PET-MAD, 10 runs (218 atoms): 1,031 to 1,303 s each on 16 vCPUs (AMD EPYC).", "r²SCAN relaxation of the stack in our DFT code, 10 runs (218 atoms): 141 to 292 s each on 16 vCPUs (AMD EPYC, Intel Xeon)."]}